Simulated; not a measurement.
{"material": "Cu₂WS₄ on phosphorene", "family": "stacked monolayers of unlike semiconductors", "design": {"first": "phosphorene", "second": "Cu2WS4"}, "what": "The band offsets of one monolayer on another. The barrier for an electron is the second sheet's conduction edge less the first's, and for a hole the first's valence edge less the second's. Where a sheet's two faces are of different elements, the one named last faces the other sheet. A polar sheet's free structure may be given either way up. No sheet's stability was tested. Structures are Cartesian, in Å.", "method": "Each free sheet is relaxed in r²SCAN+rVV10 within its structure type, after a rough relaxation in PBEsol. Its band edges against the vacuum are HSE06's, with r²SCAN's shift by spin–orbit coupling. A slightly strained common cell, relaxed in r²SCAN+rVV10, adds the dipole that joining makes. It stands for a twisted or incommensurate stack, on which the spacing and binding depend. The sheets' mixing of states and screening of each other are left out, as are excitons, and an alloy is one ordered cell. All is in VASP, without spin polarisation.", "check_against_measurements": {"summary": "No barrier for electrons was scored against a measurement in this family. Five between dichalcogenides of Mo, W or Pt were missed by 0.07 eV on average (Baranowski 2017, Li 2021, Catanzaro 2023, Zhao 2024, Zhang 2025). The one that was found for another sheet, from MoS₂ into BN, is converted from two measurements for holes that disagree (Xing 2020, Huberich 2026), and the calculation is 1.3 eV under their mean. The barrier for holes failed its check, mostly through doubtful measurements that it missed by up to 2.8 eV, as from WSe₂ into SnS₂ (Zribi 2019). It was 0.4 to 0.5 eV too small into BN from three dichalcogenides (Ulstrup 2019, Sushko 2020, Magorrian 2022), and 0.4 too large from MoSe₂ into PbI₂ (Xiao 2020). From WS₂ into GaS it is 0.97 eV, against 0.58 for stoichiometric GaS and 0.92 for a sulphur-poor film (Lu 2021). The least change below is a guess from those misses. No binding energy was checked.", "properties": {"barrier for electrons": {"bar": "unchecked", "least_change_taken_as_resolved": "0.6 eV"}}, "failed": {"barrier for holes": "an error in a change of 1.12 eV, against a bar of 0.35 and 1.07 for predicting no change, mostly through three doubtful measurements among nine"}}, "caution": "Some of these results are doubtful; see the notes after them.", "first": {"name": "phosphorene", "formula": "P", "structure_type": "puckered, like black phosphorus", "edges_against_the_facing_vacuum_eV": {"r2SCAN": {"valence": -5.189, "conduction": -4.121}, "HSE06": {"valence": -5.442, "conduction": -3.887}, "HSE06_with_spin_orbit_shift": {"valence": -5.441, "conduction": -3.887}}, "edges_in_this_cell's_zone": ["0.09 Å⁻¹ from Γ", "Γ"], "gap_eV": 1.554, "least_direct_gap_eV": 1.555, "vacuum_rise_from_far_to_facing_side_eV": 0.0, "before_relaxing": {"symbols": ["P", "P", "P", "P"], "cell": [[3.2956, 0.0, 0.0], [0.0, 4.5368, 0.0], [0.0, 0.0, 16.0972]], "positions": [[0.0, 0.362944, 9.0972], [1.6478, 1.905456, 9.0972], [1.6478, 2.631344, 7.0], [0.0, -0.362944, 7.0]]}, "relaxed": {"symbols": ["P", "P", "P", "P"], "cell": [[3.280529, 0.0, 0.0], [0.0, 4.582374, 0.0], [0.0, 0.0, 16.082284]], "positions": [[0.0, 0.414175, 9.082284], [1.640265, 1.877012, 9.082284], [1.640265, 2.705361, 7.0], [0.0, 4.168199, 7.0]]}}, "second": {"name": "Cu2WS4", "formula": "Cu2WS4", "structure_type": "tetrahedra that share edges", "edges_against_the_facing_vacuum_eV": {"r2SCAN": {"valence": -5.864, "conduction": -4.085}, "HSE06": {"valence": -6.38, "conduction": -3.859}, "HSE06_with_spin_orbit_shift": {"valence": -6.376, "conduction": -3.891}}, "edges_in_this_cell's_zone": ["0.82 Å⁻¹ from Γ", "0.06 Å⁻¹ from Γ"], "gap_eV": 2.485, "least_direct_gap_eV": 2.894, "vacuum_rise_from_far_to_facing_side_eV": 0.0, "before_relaxing": {"symbols": ["Cu", "S", "S", "W", "S", "S", "Cu"], "cell": [[5.444, 0.0, 0.0], [0.0, 5.444, 0.0], [0.0, 0.0, 16.394408]], "positions": [[2.722, 0.0, 8.197204], [1.296216, 1.296216, 7.0], [4.147784, 1.296216, 9.394408], [0.0, 0.0, 8.197204], [1.296216, 4.147784, 9.394408], [4.147784, 4.147784, 7.0], [0.0, 2.722, 8.197204]]}, "relaxed": {"symbols": ["Cu", "S", "S", "W", "S", "S", "Cu"], "cell": [[5.394878, 0.0, 0.0], [0.0, 5.394878, 0.0], [0.0, 0.0, 16.58232]], "positions": [[2.697439, 0.0, 8.29116], [1.288428, 1.288428, 7.0], [4.10645, 1.288428, 9.58232], [0.0, 0.0, 8.29116], [1.288428, 4.10645, 9.58232], [4.10645, 4.10645, 7.0], [0.0, 2.697439, 8.29116]]}}, "alignment": "type II, with electrons in Cu₂WS₄ and holes in phosphorene, 1.54 eV apart", "barriers_from_first_into_second_eV": {"electron": -0.016, "hole": 0.947}, "stack": {"principal_strains": [[0.008, -0.0233], [0.025, -0.0078]], "spacing_A": 3.336, "rigid_binding_meV_per_A2": 14.38, "rise_of_second_sheet_by_the_dipole_eV": -0.012, "before_relaxing": {"symbols": ["P", "P", "P", "P", "P", "P", "P", "P", "P", "P", "P", "P", "P", "P", "P", "P", "P", "P", "P", "P", "P", "P", "P", "P", "P", "P", "P", "P", "P", "P", "P", "P", "P", "P", "P", "P", "P", "P", "P", "P", "P", "P", "P", "P", "P", "P", "P", "P", "Cu", "S", "S", "W", "S", "S", "Cu", "Cu", "S", "S", "W", "S", "S", "Cu", "Cu", "S", "S", "W", "S", "S", "Cu", "Cu", "S", "S", "W", "S", "S", "Cu", "Cu", "S", "S", "W", "S", "S", "Cu", "Cu", "S", "S", "W", "S", "S", "Cu"], "cell": [[7.818409, 0.0, 0.0], [0.134449, 22.715732, 0.0], [0.0, 0.0, 22.075604]], "positions": [[5.569047, 20.480563, 9.082284], [5.085183, 18.325479, 9.082284], [5.55224, 17.641097, 7.0], [7.685718, 17.37899, 7.0], [2.951706, 18.587585, 9.082284], [2.467842, 16.432501, 9.082284], [2.934899, 15.748119, 7.0], [5.068377, 15.486012, 7.0], [5.535434, 14.80163, 9.082284], [5.051571, 12.646546, 9.082284], [5.518627, 11.962164, 7.0], [7.652105, 11.700057, 7.0], [0.334366, 16.694608, 9.082284], [7.668911, 14.539523, 9.082284], [0.317558, 13.855142, 7.0], [2.451037, 13.593035, 7.0], [2.918094, 12.908652, 9.082284], [2.43423, 10.753568, 9.082284], [2.901287, 10.069186, 7.0], [5.034765, 9.80708, 7.0], [5.501822, 9.122697, 9.082284], [5.017958, 6.967613, 9.082284], [5.485015, 6.283231, 7.0], [7.618493, 6.021124, 7.0], [0.300753, 11.015675, 9.082284], [7.635299, 8.86059, 9.082284], [0.283946, 8.176209, 7.0], [2.417424, 7.914102, 7.0], [2.884482, 7.229719, 9.082284], [2.400618, 5.074635, 9.082284], [2.867674, 4.390253, 7.0], [5.001152, 4.128147, 7.0], [5.46821, 3.443764, 9.082284], [4.984346, 1.28868, 9.082284], [5.451403, 0.604298, 7.0], [7.584881, 0.342191, 7.0], [0.267141, 5.336742, 9.082284], [7.601686, 3.181657, 9.082284], [0.250334, 2.497276, 7.0], [2.383812, 2.235169, 7.0], [2.850869, 1.550786, 9.082284], [2.501455, 22.111434, 9.082284], [2.968511, 21.427052, 7.0], [5.101989, 21.164945, 7.0], [0.367978, 22.373541, 9.082284], [7.702523, 20.218456, 9.082284], [0.351171, 19.534075, 7.0], [2.484649, 19.271968, 7.0], [2.365439, 17.206799, 13.784444], [4.320542, 17.29142, 15.075604], [2.266859, 15.313821, 12.493284], [4.331246, 19.099777, 13.784444], [6.350816, 15.313821, 12.493284], [4.297133, 13.336222, 15.075604], [6.274644, 17.206799, 13.784444], [6.252236, 13.420844, 13.784444], [0.38893, 13.505465, 15.075604], [6.153656, 11.527866, 12.493284], [0.399633, 15.313821, 13.784444], [2.419203, 11.527866, 12.493284], [0.36552, 9.550267, 15.075604], [2.343031, 13.420844, 13.784444], [2.320623, 9.634888, 13.784444], [4.275726, 9.71951, 15.075604], [2.222043, 7.741911, 12.493284], [4.286429, 11.527866, 13.784444], [6.306, 7.741911, 12.493284], [4.252316, 5.764312, 15.075604], [6.229828, 9.634888, 13.784444], [6.207419, 5.848933, 13.784444], [0.344113, 5.933554, 15.075604], [6.108839, 3.955955, 12.493284], [0.354816, 7.741911, 13.784444], [2.374387, 3.955955, 12.493284], [0.320703, 1.978356, 15.075604], [2.298215, 5.848933, 13.784444], [2.275806, 2.062978, 13.784444], [4.23091, 2.147599, 15.075604], [2.177226, 0.17, 12.493284], [4.241613, 3.955955, 13.784444], [6.261183, 0.17, 12.493284], [4.341949, 20.908133, 15.075604], [6.185011, 2.062978, 13.784444], [6.297052, 20.992754, 13.784444], [0.433746, 21.077376, 15.075604], [6.198472, 19.099777, 12.493284], [0.31, 0.17, 13.784444], [2.46402, 19.099777, 12.493284], [0.410336, 17.122178, 15.075604], [2.387847, 20.992754, 13.784444]]}, "relaxed": {"symbols": ["P", "P", "P", "P", "P", "P", "P", "P", "P", "P", "P", "P", "P", "P", "P", "P", "P", "P", "P", "P", "P", "P", "P", "P", "P", "P", "P", "P", "P", "P", "P", "P", "P", "P", "P", "P", "P", "P", "P", "P", "P", "P", "P", "P", "P", "P", "P", "P", "Cu", "S", "S", "W", "S", "S", "Cu", "Cu", "S", "S", "W", "S", "S", "Cu", "Cu", "S", "S", "W", "S", "S", "Cu", "Cu", "S", "S", "W", "S", "S", "Cu", "Cu", "S", "S", "W", "S", "S", "Cu", "Cu", "S", "S", "W", "S", "S", "Cu"], "cell": [[7.818409, 0.0, 0.0], [0.134449, 22.715732, 0.0], [0.0, 0.0, 22.009703]], "positions": [[5.551062, 20.476468, 9.113893], [5.099397, 18.326931, 9.106858], [5.536677, 17.63732, 7.014904], [7.701252, 17.384047, 7.025084], [2.933957, 18.585713, 9.086222], [2.486387, 16.443446, 9.098404], [2.918391, 15.740259, 7.010313], [5.083707, 15.493222, 7.010756], [5.513855, 14.798314, 9.099847], [5.06671, 12.655299, 9.103425], [5.502815, 11.953982, 7.015105], [7.66731, 11.709285, 7.021058], [0.318293, 16.690285, 9.11961], [7.683882, 14.542414, 9.114402], [0.299495, 13.85358, 7.019853], [2.464739, 13.597768, 7.018467], [2.900158, 12.903239, 9.109881], [2.451771, 10.751877, 9.098578], [2.884531, 10.06665, 7.006691], [5.050208, 9.811669, 7.021204], [5.485257, 9.115491, 9.1148], [5.032315, 6.96756, 9.106614], [5.469925, 6.277333, 7.015871], [7.633813, 6.027304, 7.024063], [0.285223, 11.010741, 9.110937], [7.654971, 8.867361, 9.110656], [0.266076, 8.170522, 7.0175], [2.432067, 7.924016, 7.002202], [2.869063, 7.227385, 9.08605], [2.418066, 5.087797, 9.094886], [2.850181, 4.383165, 7.008334], [5.017219, 4.134089, 7.004436], [5.444133, 3.440155, 9.093287], [4.997906, 1.297079, 9.106458], [5.435215, 0.594657, 7.018821], [7.600159, 0.348716, 7.016361], [0.250484, 5.333692, 9.117604], [7.614392, 3.186445, 9.115621], [0.233168, 2.492658, 7.023238], [2.397738, 2.24076, 7.017077], [2.832537, 1.54709, 9.107998], [2.518529, 22.111865, 9.101801], [2.953112, 21.423692, 7.009896], [5.118196, 21.167845, 7.018809], [0.351476, 22.370195, 9.1078], [7.720393, 20.226472, 9.115751], [0.333651, 19.527661, 7.022324], [2.497907, 19.281376, 7.0], [2.370927, 17.202898, 13.74558], [4.322475, 17.273819, 15.008191], [2.225976, 15.307733, 12.435746], [4.331497, 19.10056, 13.726903], [6.386184, 15.318161, 12.443825], [4.296866, 13.353384, 15.007582], [6.279211, 17.207881, 13.748604], [6.257662, 13.41804, 13.745271], [0.389883, 13.487417, 15.009134], [6.11543, 11.524585, 12.436906], [0.400631, 15.312902, 13.726791], [2.450944, 11.533722, 12.446357], [0.362949, 9.567749, 15.008525], [2.347415, 13.42021, 13.751283], [2.325562, 9.634947, 13.749863], [4.277251, 9.701874, 15.008163], [2.181863, 7.744488, 12.442801], [4.287586, 11.527245, 13.724352], [6.338359, 7.741013, 12.442604], [4.247983, 5.781172, 15.007756], [6.234215, 9.63435, 13.747847], [6.211911, 5.849166, 13.749977], [0.34564, 5.915985, 15.008713], [6.078601, 3.957814, 12.450047], [0.353647, 7.74176, 13.726229], [2.411941, 3.947726, 12.441755], [0.315863, 1.995154, 15.008348], [2.302153, 5.846842, 13.745569], [2.280289, 2.060556, 13.75118], [4.232985, 2.128917, 15.009703], [2.14224, 0.168677, 12.443395], [4.241565, 3.954637, 13.726224], [6.301954, 0.166562, 12.434363], [4.339607, 20.927338, 15.008361], [6.1883, 2.061103, 13.747678], [6.302153, 20.989632, 13.746534], [0.434568, 21.059804, 15.008758], [6.163565, 19.097092, 12.440226], [0.308344, 0.169638, 13.725458], [2.499967, 19.102856, 12.445322], [0.408833, 17.139566, 15.007591], [2.39134, 20.994477, 13.751988]]}}, "notes_on_the_results": {"warnings": ["One barrier is too near zero for this method to settle the type of alignment."]}, "run_times": ["r²SCAN+rVV10 relaxation of a free sheet in VASP, on 10×7 k-points (4 atoms): 327 s on 16 vCPUs (Intel Xeon).", "r²SCAN and HSE06 bands of a free sheet in VASP, on 14×10 k-points (4 atoms): 232 s on 16 vCPUs (AMD EPYC).", "r²SCAN bands of a free sheet with spin–orbit coupling in VASP, on 42×30 k-points (4 atoms): 852 s on 16 vCPUs (AMD EPYC).", "r²SCAN+rVV10 relaxation of a free sheet in VASP, on 6×6 k-points (7 atoms): 570 s on 16 vCPUs (AMD EPYC).", "r²SCAN and HSE06 bands of a free sheet in VASP, on 10×10 k-points (7 atoms): 1,432 s on 16 vCPUs (AMD EPYC).", "r²SCAN bands of a free sheet with spin–orbit coupling in VASP, on 20×20 k-points (7 atoms): 1,313 s on 16 vCPUs (Intel Xeon).", "r²SCAN+rVV10 search for the stack's spacing in VASP, on 3×1 k-points (90 atoms): 1,421 s on 60 vCPUs (AMD EPYC).", "r²SCAN+rVV10 relaxation of the stack in VASP, on 3×1 k-points (90 atoms): 1,274 s on 60 vCPUs (Intel Xeon).", "r²SCAN+rVV10 energy and dipole of the stack in VASP, on 3×1 k-points (90 atoms): 532 s on 60 vCPUs (AMD EPYC).", "r²SCAN+rVV10 energy and dipole of the stack's lower sheet in VASP, on 3×1 k-points (48 atoms): 188 s on 60 vCPUs (AMD EPYC).", "r²SCAN+rVV10 energy and dipole of the stack's upper sheet in VASP, on 3×1 k-points (42 atoms): 353 s on 60 vCPUs (AMD EPYC)."]}